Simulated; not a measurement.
{"defect": "a regular Si atom, as a place where a carrier may trap itself", "place": "1.6 Å into the amorphous SiO₂ from interface 3, the second interface of SiO₂ with HfO₂", "stack": "HfO₂/SiO₂ on Si(110)", "series": ["regular sites of one stack as traps, in a stack of HfO₂/SiO₂ on Si(110)"], "model": "The clean cell has 290 atoms and is 10.9 × 11.5 Å in the plane. It repeats 15 Å of Si, 5 Å of amorphous SiO₂, 10 Å of amorphous HfO₂ and 5 Å of amorphous SiO₂, with no vacuum. The cell is a periodic stack of 15 Å of Si(110), at its own r²SCAN lattice in the plane, and 10 Å of amorphous HfO₂, of about 8.9 g/cm³, with 5 Å of amorphous SiO₂ between them on each side. The channel's two faces have 20 Si–O and 4 Si–H bonds. The film has just enough oxygen to close every shell. The learned potentials NEP89 and PET-MAD melted the film and cooled it over about 160 ps, with restraints that kept the faces' chosen bonds, the layers and a small dipole, and kept it from crystallising. It was chosen from several such quenches for a clean gap and a weak field in the channel, in r²SCAN. r²SCAN made and undid 24 defects in it, to let it settle, and relaxed its atoms and its period. A real interface has many local structures, and this is only one model.", "method": "Plane-wave PAW DFT in our DFT code, with waves that fade out about a cutoff of 510 eV and end at 561, the one k-point (¼, ¼, ¼) and 0.01 eV of Gaussian smearing. The meta-GGA r²SCAN and the screened hybrid HSE06 each relaxed all the atoms, at a fixed lattice. The learned potential PET-MAD, which knows no charge, relaxed 40 starts near this site and proposed 8 forms. Rough neutral single points, and then the relaxed states' orbitals, suggested which charges could be stable with the Fermi level between about -1.6 and 2.7 eV on HSE06's scale below. No charge past ±4 was tried, nor past ±2 in a cell that differs from the clean one only by an O atom or an added H. r²SCAN relaxed the likeliest forms, and some that were built by rule, with the charge 0 or −1. In each charge that it held, it also relaxed any new form among the lowest two that another learned potential found from those forms and 32 or more distortions. That search had two rounds, whose starts and forms are counted together, repeats included. The second had more and other distortions, and handed up to twice as many forms to r²SCAN. HSE06 relaxed the lowest of them and further starts, with the charge 0 or −1. Each charge's lowest state was then solved again, in every functional, with a free spin and a search for lower electronic states. A charge counts only if it stays at the defect. Its periodic images are removed by this study's own solution of Komsa and Pasquarello's model, with a Gaussian charge and a fitted dipole between layers of calculated permittivity, lined up at the far atoms. As a check, HSE06 relaxed each state again in a cell of twice the area, without that search. A layer's band edges are calculated apart, in the same functional on a k-mesh, and lined up by the potential at its inner atoms. They are the bulk material's, and lack a thin layer's confinement, though a monolayer's are those of the lone sheet. A crystal's have r²SCAN's shift from spin–orbit coupling, which nothing else has, and a glass's lie in the tails of its bands. No energy has vibrations or temperature.", "known_errors": "Against 10 measured levels of dangling bonds at Si and SiC under SiO₂, HSE06 was 0.58 eV off on average (28% of the gap). That failed our check, as it did no better between like cases than predicting no change. On Si its +1/0 levels were on average 0.31 eV too low (28%), and its 0/−1 levels 0.13 eV too high (12%). On SiC those of a C adatom over a second-layer C, which may not be the measured centre, were 2.01 eV too high (62%). Against 46 measured levels of main-group defects in bulk crystals, placed in the middle of such stacks' channels, HSE06 gave a value for 43, and was 0.13 eV off on average (7% of the gap). That missed our marks, but beat predicting no change between like cases. Against 24 measured levels of transition metals placed likewise, HSE06 was 0.18 eV off on average (13% of the gap). That passed our check. Against 9 measured levels in insulators, which are less surely assigned, HSE06 gave a value for 7, and was 0.54 eV off on average (8% of the insulator's calculated gap), mostly too low. That missed our marks, but beat predicting no change between like cases. Against 36 measured valence offsets at insulators, HSE06 was 0.73 eV off on average (36% of their size), mostly too low. That missed our marks, but beat predicting no change between like cases. HSE06's isotropic hyperfine couplings were a median of 22% from 9 measured ones. That missed our marks, but beat predicting no change between like cases. This stack's HSE06 barrier for holes from Si into amorphous SiO₂, as a mean over its interfaces, is 0.91 eV (20%) under the median of 4 laboratories' measurements. This stack's HSE06 barrier for holes from amorphous HfO₂ into amorphous SiO₂, as a mean over its interfaces, is 0.26 eV (25%) under the median of 2 laboratories' measurements. This stack's HSE06 barrier for electrons from the valence edge of Si into amorphous SiO₂, as a mean over its interfaces, is 0.33 eV (8%) under the median of 2 laboratories' measurements. A 4×4 k-mesh moved r²SCAN's formation energies of seven defects by up to 0.03 eV (about 1%) in a stack on Si that is 12 Å wide, and a Si vacancy's by 0.18 eV (about 5%) in one of 11 Å. The search for forms had one round unless the method says two, and it can miss a lower one, above all in a glass. After one round, a harder search put some charge over 0.1 eV lower in r²SCAN in 18 of 70 random defects, by 0.55 eV on average (19% of those formation energies) and up to 1.3. After two, a third round did so in 8 of 50 others, by 0.47 eV on average (23% of those formation energies) and up to 1.0. A state with fewer than two unpaired electrons had our DFT code's light search for lower electronic states, and its standard one lowered none of 180 such states. In 139 defects, VASP's r²SCAN levels on the same structures differed by 0.02 eV on average (0.8% of the first layer's HSE06 gap).", "notes": ["The clean stack has this site as it stands, so the formation energies are only those of charging or reshaping it.", "None of the other charges that were tried gave HSE06 a deep level in that range. This cell can't show a shallow level.", "The defect may have further levels in its own layer's wider gap, since a charge whose orbital lies in the bands of Si can't be kept on it here."], "conventions": "Edges, levels and orbitals count from each functional's own valence edge of Si, where that layer comes nearest to the defect. A formation energy has the Fermi level there. Atoms keep their numbers in the clean stack. The near atoms' places count from the defect's centre, with z across the layers. Each is at its periodic image nearest that, so a bond may cross the cell's edge. An IAO charge is an atom's charge in our DFT code's intrinsic atomic orbitals.", "the_site_in_the_clean_stack_in_HSE06": {"atoms": [{"atom": "Si246", "bonds_angstrom": ["O 1.587", "O 1.611", "O 1.637", "O 1.667"], "bond_angles_degrees": [99.5, 108.0, 110.0, 110.4, 111.4, 117.3], "iao_charge": 1.77}]}, "band_edges_eV": {"HSE06": {"Si": {"valence": 0.0, "conduction": 1.13}, "amorphous HfO₂": {"valence": -2.59, "conduction": 2.97}, "amorphous SiO₂": {"valence": -3.35, "conduction": 4.13}}, "HISS": {"Si": {"valence": 0.0, "conduction": 1.41}, "amorphous HfO₂": {"valence": -2.96, "conduction": 3.4}, "amorphous SiO₂": {"valence": -3.83, "conduction": 4.72}}, "TASK": {"Si": {"valence": 0.0, "conduction": 1.0}, "amorphous HfO₂": {"valence": -2.34, "conduction": 2.98}, "amorphous SiO₂": {"valence": -3.1, "conduction": 5.39}}, "r²SCAN": {"Si": {"valence": 0.0, "conduction": 0.76}, "amorphous HfO₂": {"valence": -2.1, "conduction": 2.35}, "amorphous SiO₂": {"valence": -2.78, "conduction": 3.59}}, "G₀W₀ from HSE06, in the bulk crystal, on HSE06's scale, with no like correction to the defect's levels": {"known_error": "G₀W₀'s edges aren't shown to be better than the hybrids'. It has no vertex terms or vibrations, its gap of Si is 1.41 eV, or 26% over the 1.12 measured at room temperature, and a start from r²SCAN made seven crystals' gaps 6 to 15% narrower.", "Si": {"valence": -0.55, "conduction": 0.86}}}, "lowest held charges as the Fermi level rises through the gap of Si": {"HSE06": ["0"], "HISS": ["0"], "TASK": ["0"], "r²SCAN": ["0"]}, "charge_states": [{"charge": "0", "formation_energy_eV": {"HSE06": 0.0, "HISS": 0.0, "r²SCAN": 0.0}, "in_HSE06": {"net_spin_moment_mu_B": 0, "atoms": [{"atom": "Si246", "bonds_angstrom": {"O273": 1.587, "O179": 1.611, "O129": 1.637, "O269": 1.667}, "bond_angles_degrees": [99.6, 108.0, 110.0, 110.4, 111.4, 117.3], "iao_charge": 1.77, "iao_charge_in_the_clean_stack": 1.77}], "largest_move_of_a_host_atom_angstrom": {"within 5 Å": 0.0, "beyond": 0.0}, "included_correction_for_periodic_images_eV": 0.0, "near_atoms_angstrom": {"Si246": [0.0, 0.0, 0.0], "O273": [-0.35, 1.55, -0.02], "O179": [1.6, -0.15, 0.16], "O129": [-0.76, -0.93, 1.11], "O269": [-0.52, -0.75, -1.39], "Si239": [-0.83, -0.98, 2.74], "Si231": [2.98, -0.31, -0.65], "O115": [-0.07, 0.37, 3.25], "Hf249": [-1.09, -2.91, -1.13], "O180": [0.83, -3.14, -0.82], "Hf198": [0.17, 3.18, -1.09], "O257": [-0.29, 2.02, -2.69], "Hf263": [-0.79, 0.14, -3.29], "O229": [3.06, 0.57, -1.99], "O155": [3.14, -1.85, -1.09], "Si151": [2.12, -2.9, -1.75], "O117": [-0.15, -2.35, 3.29]}}, "change of HSE06's formation energy in a cell of twice the area, eV": 0.0}], "charges_tried_and_not_held": {"HSE06": {"−1": "an electron lay in the stack's own empty states, wholly or in part"}, "r²SCAN": {"−1": "an electron lay in the stack's own empty states, wholly or in part"}}, "run_times": ["r²SCAN relaxation in our DFT code (290 atoms): 198 s on 16 vCPUs (AMD EPYC).", "search of the defect's forms with the learned potential PET-MAD, 2 runs (290 atoms): 197 to 390 s each on 16 vCPUs (AMD EPYC, Intel Xeon).", "r²SCAN single point with a search for lower states in our DFT code (290 atoms): 184 s on 32 vCPUs (AMD EPYC).", "r²SCAN rough single points on the proposed forms in our DFT code, 2 runs (290 atoms): 251 to 300 s each on 16 vCPUs (AMD EPYC 9755).", "r²SCAN relaxation in our DFT code, 3 runs (290 atoms): 10 to 28 s each on one H100.", "relaxations with a learned potential, and not DFT, 2 runs (290 atoms): 10 to 16 s each on one shared H100.", "r²SCAN single point with a search for lower states in our DFT code (290 atoms): 20 s on one H100.", "HSE06 relaxation in our DFT code (290 atoms): 464 s on 32 vCPUs (AMD EPYC).", "HSE06 single point with a search for lower states in our DFT code (290 atoms): 86 s on one H200.", "HSE06 relaxation in our DFT code, 4 runs (290 to 580 atoms): 23 to 106 s each on one H100.", "HSE06 single point with a search for lower states in our DFT code (290 atoms): 71 s on one H100.", "HISS single point with a search for lower states in our DFT code (290 atoms): 93 s on one H100.", "HISS single point with a search for lower states in our DFT code (290 atoms): 100 s on one H200.", "TASK single point with a search for lower states in our DFT code (290 atoms): 21 s on one H100.", "TASK single point with a search for lower states in our DFT code (290 atoms): 185 s on 32 vCPUs (AMD EPYC)."]}